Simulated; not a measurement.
{"formula": "ScSbSe3", "space_group": "R3m", "property": "spin–orbit splittings at the band edges", "method": {"name": "r²SCAN with spin–orbit coupling", "program": "dft", "known_error": "In our tests on 11 semiconductors with no atom heavier than tellurium, r²SCAN's split-off energies were typically 5% under the measured ones (in Carrier and Wei, arXiv:cond-mat/0403409), while its gaps are usually too narrow, and its spin splittings have had only one test against measurement (Sakano et al., arXiv:1205.3005)."}, "notes": ["The bands, and so the gap, were made self-consistent with spin–orbit coupling, with no atom moved.", "Coordinates of k are in the reciprocal axes of the conventional cell.", "The remaining notes are on the crystal's structure and ground state.", "Without spin–orbit coupling, a narrow gap in r²SCAN+rVV10 of a compound of Sb, Te, Hg or Tl can be too wide as well as too narrow.", "With spin–orbit coupling a gap in r²SCAN+rVV10 is usually too narrow, so it needn't be nearer the real one than the gap without."], "structure": {"cell": {"a": 3.935, "c": 28.501}, "sites": [["Sc", "3a", 0, 0, 0], ["Sb", "3a", 0, 0, 0.2031], ["Se", "3a", 0, 0, 0.38], ["Se", "3a", 0, 0, 0.6077], ["Se", "3a", 0, 0, 0.8157]], "relaxed_in": "r²SCAN+rVV10", "starting_structure": "a calculated one, made by putting other elements into a structure from the Materials Project or the Crystallography Open Database and relaxing it with the learned potential PET-OMat"}, "values": {"r²SCAN_gap_without_the_coupling_eV": 1.11, "r²SCAN_gap_with_the_coupling_eV": 0.83, "valence_top_at": "near k = (0.04, 0.02, 1.48)", "conduction_bottom_at": "near k = (0.02, 0.02, 1.5)", "valence_spin_splitting_meV": 65, "valence_spin_splitting_coefficient_α_eV_Å": 0.54, "conduction_spin_splitting_meV": 230, "conduction_spin_splitting_coefficient_α_eV_Å": 1.9}, "ground_state": {"method": "r²SCAN+rVV10", "program": "dft", "energy_above_hull_meV_per_atom": 41, "magnetic_order": "none"}, "notes_on_the_results": {"notes": ["Without the coupling, the conduction edge at the zone-boundary point k = (0, 0, 1.5) has three levels within 439 meV. With it, the second pair of levels there lies 545 meV higher than the first, and the third 770 meV higher. The closest fit to one threefold level has a split-off energy of 524 meV. That doesn't count as a value, since levels so far apart may be unrelated, and fit by chance.", "Without the coupling, the valence edge isn't a threefold level that lies clear of the other bands, so it gets no split-off energy.", "Spins at the valence edge: the band's two branches lie 65 meV apart. The edge lies 0.086 Å⁻¹ from the zone-boundary point k = (0, 0, 1.5), where time reversal makes them meet, and 39 meV higher than the band there. Near that point they part by 2αk, with a linear coefficient α of 0.54 eV Å across [0 0 1] and next to nothing along it. The spins circle round the point at right angles to k, in Rashba's pattern. Their component along any one axis makes up at most 50% of their squared length, with each direction of k weighted by its splitting squared. By the same measure, Rashba's pattern makes up 100%.", "Spins at the conduction edge: the band's two branches lie 231 meV apart. The edge lies 0.067 Å⁻¹ from the zone-boundary point k = (0, 0, 1.5), where time reversal makes them meet, and 69 meV lower than the band there. Near that point they part by 2αk, with a linear coefficient α of 1.92 eV Å across [0 0 1] and next to nothing along it. The spins circle round the point at right angles to k, in Rashba's pattern. Their component along any one axis makes up at most 50% of their squared length, with each direction of k weighted by its splitting squared. By the same measure, Rashba's pattern makes up 100%.", "The remaining notes are on the crystal's structure and ground state.", "Another structure of this formula, one from Alexandria in space group P2_1/m, lies 14 meV per atom below the crystal."]}, "run_times": {"this_property": ["r²SCAN single point, 2 runs (5 atoms): 6 s (100 k-points) and 7 s (392 k-points) on 4 vCPUs (AMD EPYC).", "r²SCAN single point with band energies, 4 runs (5 atoms, 100 k-points): from 7 s (bands at 60 k-points) to 9 s (bands at 19 k-points) on 4 vCPUs (AMD EPYC), summing to 31 s.", "r²SCAN+SOC single point with band energies (5 atoms, 100 k-points, with a search for the band edges over many further k-points): 13 s on 16 vCPUs (AMD EPYC).", "Together these used 6.4 vCPU-minutes."]}}